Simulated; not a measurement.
{"formula": "Zr6Sn2Si", "space_group": "P-62m", "property": "relaxed structure and formation energy", "method": {"name": "r²SCAN", "program": "dft", "known_error": "On alloys and other crystals with few anions or none in our tests, it missed measured formation enthalpies by 0.05 eV per atom and volumes by 1.5% on average. Its competing phases and elements may have used one too. Put on one zero, their energies agreed within 0.13 meV per atom in nine of ten, but about one magnetic run in fifty ended in another state."}, "notes": ["A learned potential took the relaxation's first steps, and DFT finished it. No distortion of lower symmetry was looked for, except any that an order of spins or orbitals brings, so the crystal may be unstable against one.", "The values with spin–orbit coupling rest on a further run, with no atom moved. All the others leave it out.", "The hull is built from a list of measured and predicted phases of these elements, in the same method. Most of those were relaxed by a learned potential and then loosely by DFT, which in a few left the potential's cell as it was.", "In our tests the cohesive energies of 22 transition metals missed by 0.4 eV per atom on average, and a compound carries its elements' errors in proportion.", "The states at the Fermi level are averaged over about 0.1 eV.", "A label such as Zr1 counts that element's sites, in the structure's order.", "Our list of phases has no other structure of this formula, so none was compared.", "r²SCAN puts grey tin, the reference for Sn, about 0.1 eV per atom too far below white tin, the metal (against the real difference in Mehl et al., arXiv:2010.07168). So a metal's formation energy can be about 0.1 eV too high for each Sn atom, as our fit to measured intermetallics also finds, with a wide scatter. That changes its energy above the hull only where elemental Sn is a competing phase."], "structure": {"cell": {"a": 7.677, "c": 3.865}, "sites": [["Zr", "3f", 0.2441, 0, 0], ["Zr", "3g", 0.6079, 0, 0.5], ["Sn", "2c", "1/3", "2/3", 0], ["Si", "1b", 0, 0, 0.5]], "relaxed_in": "r²SCAN", "before_relaxation": {"source": "a guess, made by putting other elements into another crystal's structure, and relaxing or resizing it with learned potentials", "space_group": "P-62m", "cell": {"a": 7.651, "c": 3.93}, "sites": [["Zr", "3f", 0.2409, 0, 0], ["Zr", "3g", 0.6083, 0, 0.5], ["Sn", "2c", "1/3", "2/3", 0], ["Si", "1b", 0, 0, 0.5]]}}, "values": {"formation_energy_eV_per_atom": -0.678, "energy_above_hull_meV_per_atom": 0, "cohesive_energy_eV_per_atom": 5.71, "band_gap_eV": 0.0, "states_at_fermi_level_per_eV_per_atom": 0.37, "unenhanced_sommerfeld_coefficient_mJ_per_K2_per_mol_of_atoms": 0.88, "density_g_per_cm3": 6.84, "volume_Å3_per_atom": 21.92, "magnetic_order": "none", "formation_energy_with_spin_orbit_eV_per_atom": -0.679, "band_gap_with_spin_orbit_eV": 0.0, "states_at_fermi_level_with_spin_orbit_per_eV_per_atom": 0.38, "dimensions_of_bonding": 3, "is_polar": false, "nearest_neighbours_Å": {"Zr–Si": 2.69, "Zr–Sn": 2.96}, "neighbours": {"Zr1": "2 Si at 2.69 Å (92° apart), 2 Sn at 2.96 Å and 8 Zr (2 at 3.25, 4 at 3.27 and 2 at 3.40 Å)", "Zr2": "1 Si at 3.01 Å, 4 Sn at 3.05 Å and 6 Zr (4 at 3.27 and 2 at 3.40 Å)", "Sn": "9 Zr (3 at 2.96 and 6 at 3.05 Å)", "Si": "9 Zr (6 at 2.69 and 3 at 3.01 Å) [tricapped trigonal prism]"}, "shortest_distances_of_other_pairs_Å": {"Sn–Sn": 3.87, "Si–Si": 3.87}, "lowest_mixture_of_other_formulas": [{"formula": "Zr5Sn3", "space_group": "P6_3/mcm", "share_of_atoms": 0.593, "formation_energy_eV_per_atom": -0.633, "structure_is_from": "the Materials Project"}, {"formula": "Zr2Si", "space_group": "I4/mcm", "share_of_atoms": 0.333, "formation_energy_eV_per_atom": -0.827, "structure_is_from": "the Materials Project"}, {"formula": "Zr", "share_of_atoms": 0.074}], "energy_above_that_mixture_meV_per_atom": -27}, "notes_on_the_results": {"notes": ["The formation energy is relative to ω-Zr (lower in r²SCAN than its usual form), grey Sn and diamond Si.", "The relaxed crystal is itself among the listed phases, one built by analogy with a form of Ti₆Sn₂Si.", "No lower state came from starting with parallel spins."]}, "run_times": {"relaxation_and_ground_state": ["The learned potential PET-MAD, first guess at the structure, which DFT may not use (9 atoms): 13 s on 4 vCPUs (AMD EPYC).", "r²SCAN single point, 5 runs (9 atoms): from 13 s (225 k-points, light settings) to 26 s (637 k-points) on 4 vCPUs (AMD EPYC), summing to 92 s.", "r²SCAN relaxation (9 atoms, 250 k-points, 6 steps): 28 s on 4 vCPUs (AMD EPYC).", "r²SCAN single point with band energies (9 atoms, 250 k-points, bands at 128 k-points): 12 s on 16 vCPUs (AMD EPYC).", "r²SCAN single point with density of states (9 atoms, 128 k-points, 1,024-point k-mesh for the density of states): 21 s on 4 vCPUs (AMD EPYC).", "r²SCAN+SOC single point with density of states (9 atoms, 128 k-points, 1,024-point k-mesh for the density of states): 45 s on 16 vCPUs (AMD EPYC).", "Together these used 25 vCPU-minutes."]}}